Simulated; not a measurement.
{"formula": "SrMgSn", "space_group": "Pnma", "property": "Seebeck coefficient against doping and temperature", "of": {"carriers": "electrons"}, "method": {"name": "Boltzmann equation at a constant relaxation time, on HSE06's bands with spin–orbit coupling, as our own script fitted them to its levels and r²SCAN's", "program": "The DFT code and BoltzTraP2 26.3.1", "known_error": "In our tests on five undoped semimetals at 300 K, it had the wrong sign in two, and missed the measured coefficients by 8 to 79 μV/K, while it gave another, Fe₂VAl, a false gap of about 1 eV. In later tests with the DFT code on ScAs and WSi₂, whose bands overlap by over 1 eV, it had the right signs, and missed their small coefficients by up to 7 μV/K. In our tests on 16 doped crystals with gaps under 1 eV in r²SCAN, it missed 66 measured coefficients by 20 μV/K in the median, and nine in ten by under 70. Our checks add no k-points between the lines that a note describes, so a value can occasionally be off by several times what they show, above all where many bands cross near an edge, as in a supercell."}, "notes": ["Each mass is that of one parabolic band with as many electrons and the same conductivity or Seebeck coefficient. Those are of the electrons alone, and count the undoped crystal's own among them.", "The values without an axis are for grains of all orientations side by side.", "While one sign of carrier conducts, the coefficient depends on how the relaxation time changes with energy, and not on its length. The second set of values has scattering in proportion to the density of states, which in doped crystals missed measurements by more, nearly always falling short, and sometimes had the wrong sign. Among undoped semimetals it had the measured sign in CoSi, NbP, NbAs, TaAs and ScAs, but on r²SCAN's bands not in Fe₂VAl.", "Doping only moves the Fermi level in the static crystal's bands, which is crude at 10²¹ per cm³. Phonon drag and polarons are left out, and whether the crystal can be so doped or so heated isn't calculated."], "caution": "Some of these results are doubtful; see the notes after them.", "structure": {"cell": {"a": 8.209, "b": 4.888, "c": 8.856}, "sites": [["Sr", "4c", 0.0109, 0.25, 0.1895], ["Mg", "4c", 0.1474, 0.25, 0.5678], ["Sn", "4c", 0.2788, 0.25, 0.8931]], "relaxed_in": "r²SCAN", "starting_structure": "a measured one from the Crystallography Open Database"}, "values": {"net_doping_per_cm3": [1e+18, 1e+19, 1e+20, 1e+21], "seebeck_coefficient_microvolt_per_K": {"300 K": [-26, -68, -105, -38], "600 K": [-45, -64, -142, -72], "900 K": [-50, -60, -128, -100]}, "seebeck_coefficient_with_scattering_by_density_of_states_microvolt_per_K": {"300 K": [41, 37, -15, -4], "600 K": [24, 24, 4, -21], "900 K": [20, 19, 9, -29]}, "seebeck_coefficient_by_axis_microvolt_per_K": {"a": {"300 K": [18, -16, -66, -54], "600 K": [43, 29, -76, -94], "900 K": [43, 35, -42, -118]}, "b": {"300 K": [-48, -85, -104, -36], "600 K": [-95, -108, -150, -68], "900 K": [-111, -118, -157, -95]}, "c": {"300 K": [-28, -101, -140, -34], "600 K": [-34, -62, -171, -69], "900 K": [-28, -41, -132, -102]}}, "conductivity_over_relaxation_time_1e18_per_ohm_m_s": {"300 K": [2.9, 3.2, 9.7, 61], "600 K": [5.8, 5.9, 10, 59], "900 K": [9.6, 9.7, 12, 55]}, "conductivity_over_relaxation_time_by_axis_1e18_per_ohm_m_s": {"a": {"300 K": [2.6, 2.5, 5.0, 25], "600 K": [4.7, 4.5, 5.2, 26], "900 K": [7.4, 7.2, 7.1, 25]}, "b": {"300 K": [5.0, 5.6, 18, 110], "600 K": [9.0, 9.5, 18, 100], "900 K": [14, 14, 20, 95]}, "c": {"300 K": [1.2, 1.3, 6.1, 52], "600 K": [3.7, 3.7, 6.8, 49], "900 K": [7.4, 7.5, 9.2, 45]}}, "undoped_seebeck_coefficient_microvolt_per_K": {"300 K": -21, "600 K": -43, "900 K": -49}, "undoped_seebeck_coefficient_with_scattering_by_density_of_states_microvolt_per_K": {"300 K": 41, "600 K": 24, "900 K": 20}, "undoped_seebeck_coefficient_by_axis_microvolt_per_K": {"a": {"300 K": 22, "600 K": 44, "900 K": 44}, "b": {"300 K": -43, "600 K": -93, "900 K": -110}, "c": {"300 K": -19, "600 K": -31, "900 K": -27}}, "undoped_conductivity_over_relaxation_time_1e18_per_ohm_m_s": {"300 K": 2.9, "600 K": 5.8, "900 K": 9.6}, "undoped_conductivity_over_relaxation_time_by_axis_1e18_per_ohm_m_s": {"a": {"300 K": 2.6, "600 K": 4.7, "900 K": 7.4}, "b": {"300 K": 5.0, "600 K": 9.0, "900 K": 14}, "c": {"300 K": 1.2, "600 K": 3.7, "900 K": 7.4}}, "undoped_carriers_of_each_sign_per_cm3": {"300 K": 9.6e+18, "600 K": 3e+19, "900 K": 6.4e+19}, "fermi_level_above_the_conduction_band_bottom_eV": {"300 K": [0.02, 0.04, 0.12, 0.33], "600 K": [0.0, 0.01, 0.09, 0.32], "900 K": [-0.02, -0.01, 0.05, 0.3]}, "conductivity_mass_in_electron_masses": {"300 K": [0.22, 0.23, 0.29, 0.46], "600 K": [0.31, 0.31, 0.34, 0.48], "900 K": [0.38, 0.38, 0.39, 0.51]}, "seebeck_mass_in_electron_masses": {"300 K": [0.58, 0.62, 0.88, 1.3], "600 K": [0.87, 0.88, 0.97, 1.2], "900 K": [1.0, 1.0, 1.1, 1.2]}, "highest_power_factor_over_relaxation_time_1e10_W_per_m_K2_s": {"300 K": 11, "600 K": 33, "900 K": 57}, "doping_at_that_power_factor_per_cm3": {"300 K": 2e+20, "600 K": 5e+20, "900 K": 7e+20}, "seebeck_coefficient_at_that_power_factor_microvolt_per_K": {"300 K": -91, "600 K": -103, "900 K": -115}, "with_a_coefficient_of_at_least_100_microvolt_per_K": {"highest_power_factor_over_relaxation_time_1e10_W_per_m_K2_s": {"300 K": 11}, "doping_at_that_power_factor_per_cm3": {"300 K": 1e+20}, "seebeck_coefficient_at_that_power_factor_microvolt_per_K": {"300 K": -100}}, "overlap_of_these_bands_eV": 0.07}, "ground_state": {"method": "r²SCAN", "program": "dft", "energy_above_hull_meV_per_atom": 0, "magnetic_order": "none"}, "notes_on_the_results": {"notes": ["The bands are r²SCAN's, corrected by a fit to HSE06's own levels at 38 k-points. Near the edges the fit misses a point that is left out of it by about 4 meV, on average.", "The bands have an overlap of 0.07 eV, against an overlap of 0.05 eV in r²SCAN with spin–orbit coupling. A narrow gap or an overlap can change much with the method, and these results with it. HSE06 was made self-consistent on a thin k-mesh, which can widen a narrow gap by about 0.05 eV.", "Within 0.3 eV of their bottom, the conduction bands have minima at a point near k = (0.15, 0, 0) (2 valleys) and at the zone-boundary point k = (0, 0.5, 0.5) (one valley, shared by 2 bands, 0.10 eV higher). Here k is in the reciprocal axes of the conventional cell. Valleys with a barrier of under 15 meV between them count as one. Where two bands cross, the interpolation can make the crossing look like a valley.", "The sums count the calculated bands' states within 1.2 eV of the band edges, with BoltzTraP2's limit on the Fermi function's argument (fd._FD_XMAX) set to 60. For the second set, our script finds the mean squared velocity at each energy in bins of 0.005 meV, on up to eight randomly shifted k-meshes.", "BoltzTraP2 interpolated the bands from 1,355 k-points that symmetry leaves distinct, and misses further points near the edges by about 1 meV. The crystal's lattice planes lie up to 8.9 Å apart, so each k-point near a band edge was put on a line of 12 across the zone, at right angles to those planes. As a check, the sums were repeated with lines of half as many, and with a Fourier series that is smoother from one line to the next, and on a coarser mesh of the interpolated bands, each time with other random shifts. That changes the given tables of Seebeck coefficients and conductivities by 5% or less, with a coefficient's size taken as at least 86 μV/K and at most 500.", "If the real crystal has a gap, even HSE06 may leave it too narrow or closed, since the structure was relaxed without one, which can move the bonds that set it.", "The undoped crystal's own electrons and holes change the coefficient by 10 μV/K or more up to 10¹⁹ per cm³ at 300 K, up to 10²⁰ at 600 K and up to 10²⁰ at 900 K, and the second set's often at heavier doping and lower temperature too. Those values hang on the overlap, and on giving electrons and holes the same relaxation time.", "The undoped values hang on the overlap, and the coefficient above all on the assumption that electrons and holes have the same relaxation time. At 300, 600 and 900 K the two sets disagree even in its sign, so the bands alone don't settle it.", "The highest power factor is sought among the dopings of 10¹⁷ to 10²¹ per cm³ that give the coefficient the carriers' own sign, and leave the Fermi level within 0.5 eV of the overlap. At 300 K its coefficient is under 100 μV/K in size, so the carriers' own conduction of heat would leave a poor thermoelectric.", "The remaining notes are on the crystal's structure and ground state.", "The ground state's bands, in r²SCAN, touch or overlap only slightly, and that functional can close a real gap."]}, "run_times": {"this_property": ["r²SCAN+SOC single point with band energies, 19 runs (12 atoms, 54 k-points): from 14 s (bands at 11 k-points) to 2.9 min (bands at 95 k-points) on 16 vCPUs, summing to 22 min.", "Gaussian-process model of a hybrid's correction to the bands, 3 runs: 2 to 3 s each on 4 vCPUs (AMD EPYC), summing to 7 s.", "HSE06+SOC single point with band energies, 2 runs (12 atoms, 12 k-points, light settings): 3.3 min (bands at 12 k-points) and 5.2 min (bands at 18 k-points) on 16 vCPUs (AMD EPYC).", "BoltzTraP2, band interpolation and Boltzmann transport, 4 runs (12 atoms, 10 bands): from 12 s to 34 s (both of those: 1,355 irreducible k-points) on 4 vCPUs, summing to 96 s.", "BoltzTraP2, band interpolation and search for valleys (12 atoms, 10 bands, 596 irreducible k-points): 12 s on 4 vCPUs (AMD EPYC).", "Together these used 8.2 vCPU-hours."]}}